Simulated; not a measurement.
{"formula": "TaNiIrAl", "space_group": "F-43m", "property": "plasma frequency and Fermi velocity", "method": {"name": "r²SCAN", "program": "The DFT code and BoltzTraP2 26.3.1", "known_error": "In our tests on 28 metals, its plasma frequencies missed the measured ones by 13% in the median and were mostly too high, most of all in the magnets Fe and FeSn, at 1.7 and 2.6 times the measured."}, "notes": ["BoltzTraP2 interpolated the bands from 120 irreducible k-points. The sums over the Fermi surface are at 300 K, without spin–orbit coupling. The plasma frequency is Drude's, unscreened. All electrons are taken to have one mean free path λ, which isn't calculated. Correlations that make electrons heavier are left out.", "These are the figures of the magnetic order that is given, and can change much with that order.", "The remaining notes are on the crystal's structure and ground state.", "r²SCAN can give a metal moments that are too large, or that the real one lacks, and can choose the wrong order."], "values": {"plasma_frequency_eV": 2.88, "rms_fermi_velocity_1e5_m_per_s": 2.73, "resistivity_times_mean_free_path_1e-16_ohm_m2": 17.2, "spin_polarisation_of_current_percent": -71}, "structure": {"cell": {"a": 6.114}, "sites": [["Ta", "4a", 0, 0, 0], ["Ni", "4c", 0.25, 0.25, 0.25], ["Ir", "4d", 0.75, 0.75, 0.75], ["Al", "4b", 0.5, 0.5, 0.5]], "relaxed_in": "r²SCAN", "starting_structure": "a calculated one from the Alexandria database"}, "ground_state": {"method": "r²SCAN", "program": "dft", "energy_above_hull_meV_per_atom": 82, "magnetic_order": "ferromagnetic"}, "notes_on_the_results": {"notes": ["The mean plasma frequency is 1.11 eV for the majority spin and 2.66 eV for the minority spin, which add in squares. In these sums the two spins have 0.21 and 0.40 states per eV and atom, with root-mean-square velocities of 1.80 and 3.10 × 10⁵ m/s. With one relaxation time, the current's spin polarisation is 71%, in favour of the minority spin."]}, "run_times": {"this_property": ["r²SCAN single point with band energies, 3 runs (4 atoms, 15×15×15 k-mesh, spin-polarised): from 26 s (bands at 56 k-points) to 51 s (bands at 320 k-points) on 4 vCPUs (Intel Xeon), summing to 1.8 min.", "BoltzTraP2, band interpolation and Boltzmann transport, 2 runs (4 atoms, 7 bands): 4 s (56 irreducible k-points) and 5 s (120 irreducible k-points) on 4 vCPUs (AMD EPYC).", "Together these used 7.8 vCPU-minutes."]}}